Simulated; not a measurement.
{"title": "On Ni(111) with an adatom, one Ni atom takes 3 CO", "sort": "ligands on a metal's adatom", "process": "A model of a step in thermal atomic layer etching. Materials and reagents are varied systematically, so this pair needn't be a known or workable etch.", "surface": "Ni(111) with an adatom. The reacting atom is the added Ni. It starts with 3 Ni as neighbours.", "notation": "Each energy is that of its equation's right side less the left, so it's negative where energy is released. What isn't in square brackets is a gas.", "series": [{"series": "On metals with an adatom, a metal atom takes 3 CO", "what_changes": "the surface", "here": "Ni(111) with an adatom"}, {"series": "On a face-centred cubic metal's (111) face with an adatom, a metal atom takes 3 CO", "what_changes": "the metal", "here": "Ni"}, {"series": "On Ni(111) with an adatom, one Ni atom takes one CO after another", "what_changes": "their number", "here": 3}], "method": {"slab": "The slab was cut from the crystal at r²SCAN+rVV10's lattice, with 3 atomic layers, of which the lowest is held at the bulk's places. One further atom sits where the crystal would go on. For this record DFT relaxed all but the 25 held atoms of the slab's 76 (Ni₇₆), in a periodic cell of 12.25 by 12.25 Å at 60° (1.30 nm²) that is 25 Å high.", "dft": "Plane-wave PAW DFT in our DFT code, with a cutoff of 570 eV (around which the plane waves fade out), a 3×3 mesh of k-points centred on Γ, Gaussian smearing of 0.1 eV and a dipole correction. Each gas is one molecule in a box, at the same cutoff. Structures were converged on r²SCAN+rVV10's own forces, to 0.03 eV/Å unless a doubt says otherwise, by our optimiser, in which a learned potential only chooses the next point. Each energy is then a single point with a search for lower electronic states, magnetic ones included. That search keeps the metal's magnetic order.", "search": "Each changed surface was searched with the potential PET-MAD-S 1.6, learned from r²SCAN without spin, with D3(BJ) added, in 144 relaxations from random starts, short hot dynamics and ligands placed anew. The lowest forms were then annealed and ranked again by a second learned potential, for further starts. Only forms in which every ligand is whole and bonded to the reacting atom, and no other metal atom has moved by over 1.6 Å, were counted. Each ligand also had to be no more than 0.3 Å further from the adatom than from the terrace. Molecules' shapes and spins were searched with the learned potential OrbMol-v2. DFT relaxed the lowest one or few of each, and its own lowest is given. A lower form may exist.", "crystal": "The bulk crystal is Ni in the space group Fm-3m, relaxed in r²SCAN+rVV10, with a 23×23×23 mesh of k-points."}, "known_errors": ["This sort of step hasn't been checked against measurements on surfaces.", "A search with twice the effort and another seed led DFT to a form of one of the changed surfaces over 0.1 eV lower in 11 of 46 repeated cases (by up to 1.33 eV). Those repeats were made without any deeper search. On halides, slabs with 1.5 to 2.1 times the atoms changed 12 cases' energies by 0.076 eV on average (2.1% of their mean size), and by at most 0.22. VASP, on the same structures and where it found the same total moments, changed 26 cases' energies by 0.035 eV on average (1.3% of their mean size), and by at most 0.18. A finer k-mesh changed 24 cases' energies by 0.007 eV on average (0.2% of their mean size), and by at most 0.08.", "Molecules and crystals passed our check of the changes between like cases, against measured or tabulated enthalpies, which include the vibrations that these energies lack. r²SCAN+rVV10's mean errors, with their shares of the enthalpies' mean size, were 0.17 eV (5%) for 19 sublimations of halides, 0.10 eV (9%) for 13 gaseous dimers and adducts, 0.31 eV (33%) for 9 gas reactions that each exchange two to four F for Cl (half of it from InF₃ alone) and 0.33 eV (35%) for 4 reactions that form gaseous acetylacetonates. In the first two groups its values mostly lie above the enthalpies. On r²SCAN+rVV10's structures the four shares were 4, 8, 50 and 52% in HSE06-D3(BJ); 11, 10, 39 and 46% in rev-vdW-DF2; 43, 42, 41 and 53% in RPBE; 4, 5, 35 and 24% in ωB97M-V.", "No carbonyl was checked against measurements, and these methods may all bind CO far too strongly. The hybrids bind two CO to gaseous CoCl₂, NiCl₂ and CuCl 24 to 59% more weakly than r²SCAN+rVV10 does.", "Energies are electronic ones, extrapolated to no smearing, with no zero-point, thermal or entropy terms and no spin–orbit coupling. They hold for this slab and coverage, and the slab's size wasn't varied for this case.", "These are differences between minima. No barrier was calculated, nor any decomposition of the ligands, and each gas is the one written molecule, though some would condense or form larger ones."], "doubts": ["Some of these results are doubtful; see the notes after them."], "values": [{"quantity": "energy to take up the last ligand", "definition": "[the surface with 2 CO on its Ni atom] + CO → [the surface with 3 CO on its Ni atom]", "eV": {"r²SCAN+rVV10": -1.76, "rev-vdW-DF2": -1.61, "RPBE": -0.97}}, {"quantity": "energy for the atom to leave with its ligands", "definition": "[the surface with 3 CO on its Ni atom] → [the surface without its Ni atom] + Ni(CO)₃", "eV": {"r²SCAN+rVV10": 3.23, "rev-vdW-DF2": 2.85, "RPBE": 1.01}}, {"quantity": "energy of the whole removal from this site", "definition": "[the starting surface] + 3 CO → [the surface without its Ni atom] + Ni(CO)₃", "eV": {"r²SCAN+rVV10": -2.76, "rev-vdW-DF2": -2.66, "RPBE": -2.59}}, {"quantity": "energy of the whole removal from the bulk crystal", "definition": "[one Ni atom's share of the bulk crystal] + 3 CO → Ni(CO)₃", "eV": {"r²SCAN+rVV10": -1.45, "rev-vdW-DF2": -1.52, "RPBE": -1.59}}], "notes": ["With 2 CO, a CO is bound side-on, by its O too.", "In the search for the surface with 3 CO on its Ni atom, the learned potential met a form 0.36 eV below its own lowest, in which a ligand was no longer bonded to the reacting atom, and which DFT didn't calculate. That form was passed over, so the state may be metastable.", "With 3 CO, a CO is bound side-on, by its O too."], "states": {"about": "All of these are r²SCAN+rVV10's, unless a key names another method. An atom's number is its place in the cell, and a bonded neighbour is any atom within about 1.3 times the sum of the covalent radii. Atoms' moments are Hirshfeld's. Where a molecule has no bound empty level, its LUMO is a state of its box. A d band's centre is taken from 10 eV below the Fermi level to 5 eV above. The dipole is the whole cell's, and is positive where its positive end is on top. Numbers differ from state to state. Positions are those of the reacting atom, its ligands and their bonded neighbours, or of the atoms around a vacancy, with the vacuum along +z.", "each": [{"state": "the starting surface", "formula": "Ni₇₆", "bonded_neighbours_Å": {"Ni76": "Ni68 2.29, Ni63 2.29, Ni64 2.29"}, "bonds_that_tie_it_to_the_surface_Å": {"Ni76": [2.29, 2.29, 2.29]}, "bader_charges_e": {"Ni76": 0.11}, "moments_muB": {"cell": 57.76, "Ni76": 0.97}, "work_function_eV": 4.6, "d_band_centres_from_the_fermi_level_eV": {"Ni76": -1.44}, "cell's_moment_by_method_muB": {"r²SCAN+rVV10": 57.8, "rev-vdW-DF2": 52.6, "RPBE": 52.8}, "dipole_e_Å": 0.22, "positions_Å": "Ni63 7.34 4.24 9.96; Ni64 9.81 4.24 9.96; Ni68 8.58 6.38 9.96; Ni76 8.57 4.95 11.76"}, {"state": "the surface with 2 CO on its Ni atom", "formula": "Ni₇₆C₂O₂", "other_starts_relaxed_by_dft_lie_higher_by_eV": [0.0, 0.0], "bonded_neighbours_Å": {"Ni76": "C79 1.94, C77 2.15, O78 2.01, O80 2.05, Ni68 2.29, Ni64 2.37, Ni63 2.45"}, "bonds_that_tie_it_to_the_surface_Å": {"Ni76": [2.29, 2.37, 2.45]}, "ligands'_bonds_to_metal_atoms_Å": ["CO: C77–Ni68 1.96, C77–Ni69 1.93, C77–Ni73 1.91, C77–Ni76 2.15, O78–Ni76 2.01", "CO: C79–Ni59 1.85, C79–Ni63 1.99, C79–Ni64 2.22, C79–Ni76 1.94, O80–Ni76 2.05"], "rise_from_its_starting_place_Å": 0.07, "bader_charges_e": {"Ni76": 0.58, "C77": 0.49, "C79": 0.49, "sum over the ligands": -1.29}, "moments_muB": {"cell": 56.13, "Ni76": 0.62, "C77": -0.07, "C79": -0.05}, "work_function_eV": 5.15, "d_band_centres_from_the_fermi_level_eV": {"Ni76": -1.69}, "dipole_e_Å": -0.17}, {"state": "the surface with 3 CO on its Ni atom", "formula": "Ni₇₆C₃O₃", "bonded_neighbours_Å": {"Ni76": "C79 2.04, C81 2.12, C77 2.27, O78 2.05, O80 2.11, O82 2.20, Ni68 2.32, Ni63 2.39, Ni67 2.45"}, "bonds_that_tie_it_to_the_surface_Å": {"Ni76": [2.32, 2.39, 2.45]}, "ligands'_bonds_to_metal_atoms_Å": ["CO: C77–Ni64 1.92, C77–Ni68 1.98, C77–Ni69 1.88, C77–Ni76 2.27, O78–Ni76 2.05", "CO: C79–Ni62 1.82, C79–Ni63 1.97, C79–Ni67 2.32, C79–Ni76 2.04", "CO: C81–Ni67 1.94, C81–Ni72 1.81, C81–Ni76 2.12"], "rise_from_its_starting_place_Å": 0.14, "bader_charges_e": {"Ni76": 0.71, "C77": 0.53, "C79": 0.55, "C81": 0.63, "sum over the ligands": -1.71}, "moments_muB": {"cell": 56.02, "Ni76": 0.78, "C77": -0.06, "C79": -0.05, "C81": -0.05}, "work_function_eV": 5.29, "d_band_centres_from_the_fermi_level_eV": {"Ni76": -1.93}, "cell's_moment_by_method_muB": {"r²SCAN+rVV10": 56.0, "rev-vdW-DF2": 48.5, "RPBE": 49.1}, "dipole_e_Å": -0.27, "positions_Å": "Ni62 4.89 4.24 10.03; Ni63 7.33 4.20 9.99; Ni64 9.80 4.24 10.02; Ni67 6.13 6.38 10.14; Ni68 8.63 6.40 9.95; Ni69 11.04 6.36 10.07; Ni72 7.34 8.51 10.00; Ni76 7.64 5.60 11.90; C77 9.84 5.65 11.33; O78 9.60 5.57 12.53; C79 6.02 4.46 11.44; O80 6.10 4.38 12.65; C81 6.91 7.55 11.48; O82 6.97 7.55 12.68"}, {"state": "CO", "formula": "CO", "bader_charges_e": {"C1": 1.21}}, {"state": "the surface without its Ni atom", "formula": "Ni₇₅", "moments_muB": {"cell": 57.36}, "work_function_eV": 4.89, "dipole_e_Å": 0.0}, {"state": "Ni(CO)₃", "formula": "NiC₃O₃", "bonded_neighbours_Å": {"Ni1": "C4 1.77, C2 1.77, C6 1.77"}, "bader_charges_e": {"Ni1": 0.56, "C2": 0.99, "C4": 0.99, "C6": 0.99}, "homo_lumo_gap_eV": {"r²SCAN+rVV10": 2.57}, "positions_Å": "Ni1 9.04 8.34 8.45; C2 10.05 8.87 9.81; O3 10.70 9.21 10.68; C4 7.33 8.82 8.38; O5 6.23 9.13 8.33; C6 9.74 7.35 7.16; O7 10.19 6.72 6.32"}]}, "notes_on_the_results": {"doubts": ["In the surface with 3 CO on its Ni atom a ligand lies over 0.3 Å nearer to a terrace atom than to the adatom. No form that DFT relaxed kept to that limit, so it was waived."]}, "run_times": ["r²SCAN+rVV10 relaxation in our DFT code, with the learned potential PET-MAD choosing the steps, 6 runs (75 to 82 atoms): 393 to 2,742 s each on 32 vCPUs (AMD EPYC, Intel Xeon).", "r²SCAN+rVV10 single point in our DFT code, with a search for lower electronic states, 6 runs (75 to 82 atoms): 410 to 3,393 s each on 32 vCPUs (AMD EPYC, Intel Xeon).", "rev-vdW-DF2 single point in our DFT code, with a search for lower electronic states, 4 runs (75 to 82 atoms): 137 to 901 s each on 32 vCPUs (AMD EPYC, Intel Xeon).", "RPBE single point in our DFT code, with a search for lower electronic states, 4 runs (75 to 82 atoms): 139 to 286 s each on 32 vCPUs (AMD EPYC, Intel Xeon).", "search for low forms with the learned potential PET-MAD and D3(BJ), 4 runs (75 to 82 atoms): 1,046 to 1,508 s each on 16 vCPUs (AMD EPYC).", "anneals by molecular dynamics, and relaxations with a learned potential, and not DFT, 3 runs (75 to 82 atoms): 110 to 129 s each on one shared H100.", "search for a molecule's low forms with the learned potential OrbMol-v2, 2 runs (3 to 7 atoms): 7 to 21 s each on 8 vCPUs (AMD EPYC).", "r²SCAN+rVV10 relaxation of a molecule in our DFT code, with the learned potential OrbMol-v2 choosing the steps, 2 runs (2 to 7 atoms): 11 to 44 s each on 16 vCPUs (AMD EPYC, Intel Xeon).", "r²SCAN+rVV10 single point of a molecule in our DFT code, with a search for lower electronic states, 2 runs (2 to 7 atoms): 36 to 91 s each on 8 vCPUs (AMD EPYC).", "rev-vdW-DF2 single point of a molecule in our DFT code, with a search for lower electronic states, 2 runs (2 to 7 atoms): 18 to 28 s each on 8 vCPUs (AMD EPYC).", "RPBE single point of a molecule in our DFT code, with a search for lower electronic states, 2 runs (2 to 7 atoms): 11 to 15 s each on 8 vCPUs (AMD EPYC).", "r²SCAN+rVV10 single point of the bulk crystal in our DFT code, with a search for lower electronic states (1 atoms): 4 s on 16 vCPUs (AMD EPYC).", "rev-vdW-DF2 single point of the bulk crystal in our DFT code, with a search for lower electronic states (1 atoms): 5 s on 16 vCPUs (AMD EPYC).", "RPBE single point of the bulk crystal in our DFT code, with a search for lower electronic states (1 atoms): 5 s on 16 vCPUs (AMD EPYC)."]}